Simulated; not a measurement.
{"property": "nucleation of a metal on a surface: a small cluster, flat against heaped", "metal": "Mn", "atoms": 5, "substrate": "monolayer 1T-PtSe₂", "series": ["Mn clusters on monolayer 1T-PtSe₂, by the number of atoms", "Clusters of 5 atoms on monolayer 1T-PtSe₂, by the metal", "Clusters of 5 Mn atoms, by the substrate"], "slab": "It's one free-standing layer. Its cell has 48 atoms.", "method": "Plane-wave PAW DFT, with a dipole correction, a 2×2 k-mesh and 0.03 eV of Gaussian smearing, from which the energies are extrapolated to none. r²SCAN+rVV10 (cutoff 570 eV) chose the structures. PBEsol (420 eV) and rev-vdW-DF2 (420 eV) relaxed those again wherever they give a value, with no wider search. Each of these has its own lattice constant. In the DFT code each final energy had a search for lower electronic states with collinear spins, which doesn't try every magnetic order. There is no spin–orbit, zero-point or thermal term, and no vibrations were calculated. The free atom is in each method's lowest state, which needn't be the real atom's.", "search": "The learned potentials PET-MAD-S v1.6.0 and PET-OMat-S v1.0.0 (with D3) and a third one relaxed 470 random, grown and altered starts, and any that split or came within 4.3 Å of its periodic image was dropped. r²SCAN+rVV10 at 450 eV on a 1×1 k-mesh shifted off Γ began to relax 25 of their low structures, and went on with 13, of which 6 had the full settings. A potential also chose some of the relaxations' steps, but every structure here ends on DFT's own forces (at most 0.06 eV/Å, or 0.08 in the other relaxed methods). In PBEsol the lone adatom is a lower one, at another site or spin than the one that is printed, from a separate search for its diffusion in the same cell. The clusters had no such search, so that is left out of the agreement on the binding's sign.", "definitions": "A cluster is heaped if an atom sits on top of others, or stands over 1.2 Å above one and clearly further from the slab, so an upright one counts. Any other is called flat, and can be tilted, puckered or even three-dimensional. Either may be a saddle. One under which a bond of the slab has parted counts apart, as reacted. Reactions, alloying and defects weren't searched for. But for their difference, the energies are of the lower of flat and heaped, and a positive binding is a gain.", "known_errors": "This method missed our own marks against measurements. In r²SCAN+rVV10, dimers' binding on metals had a median error of 47% (0.09 eV; always guessing the measured median gives 34%), too strong in 6 of 14, with the right sign in 10 of 11 changes over 0.1 eV. Lone atoms' binding, nearly all on metals, had a median error of 26% (0.53 eV; always guessing the measured median gives 15%), too strong in 21 of 26, with the right sign in 48 of 62 changes over 0.1 eV. Whether the flat cluster of six is the lower gave the observed wetting in 50 of 59 pairs, and wrongly said 'wets' in 9 and 'does not wet' in 0, while guessing that metals alone are wetted gets 50. No nitride, silica or passivated face was among these. A search of twice the effort from another seed, on 25 random pairs of this sort, ended over 0.1 eV lower for 8 of 129 structures and as much higher for 1 (by at most 1.2 eV, or 11% of that one's binding against free atoms). It found 6 forms that the first hadn't, and missed 3. With a denser mesh (and a metal one layer thicker) or a wider sheet, the binding per atom of 12 clusters of four against free atoms moved by at most 0.09 eV (2%). Heaped less flat moved by at most 0.11 eV (10% of its mean size), but for one case whose new search missed the lowest heap, by 2.0 eV.", "doubts": ["Some of these results are doubtful; see the notes after them."], "note": "Its flat form's atoms differ in height by 1.6 Å, so that form isn't a level layer.", "energies_eV": {"binding per atom, against lone adatoms": {"r²SCAN+rVV10": 0.43, "PBEsol": 0.18, "rev-vdW-DF2": 0.44}, "binding of the last atom, against a lone adatom": {"r²SCAN+rVV10": 0.84, "PBEsol": 0.47, "rev-vdW-DF2": 0.74}, "binding per atom, against free atoms": {"r²SCAN+rVV10": 2.13, "PBEsol": 2.56, "rev-vdW-DF2": 2.11}, "binding against two clusters, of 3 and 2 atoms": {"r²SCAN+rVV10": 1.08}}, "agreement_on_the_sign": {"binding per atom, against lone adatoms": "all 2 methods agree"}, "forms_not_found": {"heaped": "Of the heaped structures that r²SCAN+rVV10 followed, 4 became flat, 5 reacted with the surface and 1 didn't converge."}, "reacted_over_the_lowest_intact_in_r²SCAN+rVV10_eV": -6.92, "structures_in_r²SCAN+rVV10": {"surface_cell_ang": [[14.74, 0.0], [7.37, 12.76]], "flat": {"shape": "three-dimensional", "raised_atoms": 0, "distances_between_neighbours_ang": [2.67, 2.67, 2.69, 2.71, 2.72, 2.87], "each_atom's_nearest_in_the_slab_ang": ["Se 2.53, Se 2.55, Se 2.70", "Se 2.66", "Se 2.53, Se 2.57, Se 2.68", "Se 2.48, Se 2.58, Se 2.59, Pt 2.74", "Se 2.59, Se 2.60"], "heights_over_the_clean_slab's_highest_atom_but_H_ang": [1.66, 2.93, 1.63, 1.31, 1.8], "largest_move_of_a_slab_atom_but_H_ang": 0.38, "bader_charge_e": 2.72, "atoms'_Hirshfeld_moments_muB": [4.4, -4.5, 4.4, 4.5, -4.5], "moment_of_the_cell_muB": 4.4, "work_function_eV": 4.12, "binding_within_the_cluster_lifted_off_and_frozen_eV": 4.41, "binding_of_that_frozen_cluster_to_the_slab_eV": 6.24, "distance_to_its_periodic_image_ang": 10.5, "atoms_from_its_middle_ang": ["Mn -1.49 -1.60 -0.21", "Mn 0.42 -0.23 1.06", "Mn 0.63 2.09 -0.23", "Mn 2.31 -1.33 -0.55", "Mn -1.87 1.08 -0.07"], "nearest_slab_atoms_ang": ["Se 0.36 -0.21 -1.60", "Se 2.41 2.91 -1.82", "Se -1.31 -3.54 -1.81", "Se -3.21 -0.43 -1.69", "Se -1.26 2.98 -1.73", "Se 2.48 -3.55 -1.86", "Se 4.32 -0.37 -1.86", "Pt 2.53 -1.46 -3.28", "Pt 0.55 1.84 -3.19", "Pt -1.32 -1.39 -3.17"]}, "reacted": {"shape": "three-dimensional", "distances_between_neighbours_ang": [2.64, 2.85, 2.87, 2.89, 2.9, 2.92, 3.06], "each_atom's_nearest_in_the_slab_ang": ["Se 2.48, Se 2.53, Se 2.64, Pt 2.66, Se 2.74, Pt 2.85", "Se 2.39, Pt 2.50, Pt 2.59, Se 2.67", "Se 2.50, Se 2.51, Se 2.55, Pt 2.63, Pt 2.71, Se 2.77", "Se 2.46, Se 2.50, Pt 2.64, Se 2.76", "Se 2.39, Se 2.52, Pt 2.57, Se 2.63, Pt 2.67"], "heights_over_the_clean_slab's_highest_atom_but_H_ang": [0.22, 0.07, 0.04, 0.91, 0.26], "slab_bonds_parted": {"Pt–Se": 7}, "largest_move_of_a_slab_atom_but_H_ang": 2.16, "bader_charge_e": 4.99, "atoms'_Hirshfeld_moments_muB": [-4.0, 4.1, 3.9, -4.1, 4.0], "moment_of_the_cell_muB": 3.0, "highest_filled_and_lowest_empty_level_on_the_mesh_from_the_vacuum_eV": [-5.09, -4.95], "distance_to_its_periodic_image_ang": 9.2, "atoms_from_its_middle_ang": ["Mn -2.07 -0.67 -0.08", "Mn -0.51 -2.79 -0.23", "Mn -0.61 1.85 -0.26", "Mn 0.90 -0.41 0.61", "Mn 2.29 2.02 -0.04"], "nearest_slab_atoms_ang": ["Se 0.80 1.74 1.81", "Se -0.87 -1.66 1.85", "Pt 1.11 -3.02 -2.11", "Se -0.83 2.28 -2.72", "Se 4.65 1.21 -0.37", "Se -3.09 1.61 0.29", "Pt 0.99 3.54 -1.65", "Pt -2.66 -2.97 -1.65", "Se 2.88 4.56 -0.32", "Pt -0.11 -0.21 -1.82", "Se -2.46 -0.74 -2.69", "Pt 2.78 0.13 -1.86", "Se 0.97 -5.00 -0.54", "Se -4.49 -1.96 -0.23", "Se 2.80 -2.00 -0.58", "Se -0.80 4.62 -0.25", "Pt -4.48 0.29 -1.44", "Pt -2.72 3.48 -1.47", "Se 2.74 2.36 -3.00", "Se -0.93 -4.00 -3.14", "Se -2.68 -5.12 -0.44", "Pt 4.66 3.40 -1.70"]}}, "lone_adatom": {"binding_against_the_free_atom_eV": {"r²SCAN+rVV10": 1.7, "PBEsol": 2.38, "rev-vdW-DF2": 1.67}, "in_r²SCAN+rVV10": {"each_atom's_nearest_in_the_slab_ang": ["Se 2.47, Se 2.47, Se 2.47"], "heights_over_the_clean_slab's_highest_atom_but_H_ang": [1.33], "largest_move_of_a_slab_atom_but_H_ang": 0.19, "bader_charge_e": 0.9, "atoms'_Hirshfeld_moments_muB": [4.6], "moment_of_the_cell_muB": 5.0, "highest_filled_and_lowest_empty_level_on_the_mesh_from_the_vacuum_eV": [-4.45, -4.17]}}, "free_atom's_unpaired_electrons": {"r²SCAN+rVV10": 5.0, "PBEsol": 5.0, "rev-vdW-DF2": 5.0, "HSE06+D3(BJ)": 5.0}, "clean_slab_in_r²SCAN+rVV10": {"band_edges_from_the_vacuum_on_a_3x3_mesh_through_Gamma_eV": [-5.95, -4.36]}, "other_runs": "Those of the lone adatom, the clean slab and the other references are in this pair's record of two atoms, and each smaller cluster's in its own.", "notes_on_the_results": {"doubts": ["With 1, 2, 3, 4 and 5 Mn a reacted structure lies lower in r²SCAN+rVV10, so the intact ones that the energies use are only metastable.", "1 of the promising structures' relaxations didn't converge, and could have ended lower.", "The program questioned the state or energy of the flat cluster of 4 in HSE06+D3(BJ) (changed_filling, excitonic_instability)."]}, "run_times": ["relaxations with a learned potential, and not DFT, 5 runs (53 atoms): 1 to 29 s each on one shared H100.", "search for a cluster's structures on the learned potential PET-MAD-S v1.6.0 (53 atoms): 422 s on 8 vCPUs (AMD EPYC).", "search for a cluster's structures on the learned potential PET-OMat-S v1.0.0 (53 atoms): 474 s on 8 vCPUs (AMD EPYC).", "r²SCAN+rVV10 points of a first look at a cluster, in the DFT code, 11 runs (53 atoms): 13 to 27 s each on one H100.", "r²SCAN+rVV10 points of a first look at a cluster (first steps chosen on PET-MAD-S v1.6.0, corrected to them), in the DFT code, 8 runs (53 atoms): 23 to 38 s each on one H100.", "r²SCAN+rVV10 points of a first look at a cluster (first steps chosen on PET-OMat-S v1.0.0, corrected to them), in the DFT code, 6 runs (53 atoms): 19 to 30 s each on one H100.", "r²SCAN+rVV10 points that relax a cluster (first steps chosen on PET-OMat-S v1.0.0, corrected to them), in the DFT code, 3 runs (53 atoms): 14 to 53 s each on one H100.", "r²SCAN+rVV10 points that relax a cluster, in the DFT code, 7 runs (53 atoms): 15 to 93 s each on one H100.", "r²SCAN+rVV10 points that relax a cluster (first steps chosen on PET-MAD-S v1.6.0, corrected to them), in the DFT code, 3 runs (53 atoms): 66 to 101 s each on one H100.", "r²SCAN+rVV10 points that relax a cluster, with the search for lower states, in the DFT code, 7 runs (53 atoms): 87 to 194 s each on one H100.", "r²SCAN+rVV10 points that relax a cluster, with the search for lower states (first steps chosen on PET-OMat-S v1.0.0, corrected to them), in the DFT code, 2 runs (53 atoms): 67 to 78 s each on one H100.", "PBEsol points that relax a cluster, with the search for lower states, in the DFT code (53 atoms): 56 s on one H100.", "rev-vdW-DF2 points that relax a cluster, with the search for lower states, in the DFT code (53 atoms): 55 s on one H100.", "r²SCAN+rVV10 single points of a cluster lifted off its slab, with the search for lower states, in the DFT code (5 atoms): 20 s on one H100."]}